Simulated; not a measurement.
{"formula": "VPd2Au", "space_group": "Cmcm", "property": "electric field gradients and quadrupole couplings", "method": {"name": "r²SCAN", "program": "our DFT code", "known_error": "These runs use our DFT code's usual PAW data, as the ground state did."}, "notes": ["The gradients are for atoms at rest. Vzz is the tensor's principal value of largest size. A coupling is the size of eQVzz/h, for the isotope's tabulated quadrupole moment Q (Stone, IAEA, INDC(NDS)-0833, 2021).", "Spin–orbit coupling is left out, which can move the gradients at and beside Au. In our tests it moved some heavy elements' by next to nothing, and Bi's in Bi₂Se₃ by over half.", "The gradients are those of the magnetic state, whose order, uneven filling of the orbitals or slight distortion can give a site a gradient or an asymmetry that the structure's symmetry forbids. Where it makes a site's atoms differ, the largest is given. An NQR line leaves out the hyperfine field of that order, which would split it.", "The remaining notes are on the crystal's structure and ground state.", "r²SCAN can give a metal moments that are too large, or that the real one lacks, and can choose the wrong order."], "caution": "Some of these results are doubtful; see the notes after them.", "structure": {"cell": {"a": 5.593, "b": 9.538, "c": 4.592}, "sites": [["V", "4c", 0, 0.1607, 0.25], ["Pd", "8g", 0.2459, 0.914, 0.25], ["Au", "4c", 0, 0.6654, 0.25]], "relaxed_in": "r²SCAN", "starting_structure": "a calculated one from the Alexandria database"}, "values": {"sites": {"V": {"Vzz_1e21_V_per_m2": 1.34, "asymmetry": 0.81, "isotope": "51V", "quadrupole_coupling_size_MHz": 1.68, "highest_NQR_line_MHz": 0.335}, "Pd": {"Vzz_1e21_V_per_m2": 3.85, "asymmetry": 0.5, "isotope": "105Pd", "quadrupole_coupling_size_MHz": 61.5, "highest_NQR_line_MHz": 17.6}, "Au": {"Vzz_1e21_V_per_m2": 7.62, "asymmetry": 0.46, "Vzz_axis": "along a (towards a neighbouring V)", "isotope": "197Au", "quadrupole_coupling_size_MHz": 101, "highest_NQR_line_MHz": 52.1}}}, "ground_state": {"method": "r²SCAN", "program": "our DFT code", "energy_above_hull_meV_per_atom": 0, "magnetic_order": "antiferromagnetic"}, "notes_on_the_results": {"notes": ["By Löwdin's projections in our DFT code, Au's d orbitals hold 9.64 electrons, and dxy + dx²−y² − (dxz + dyz)/2 − dz² is +0.02, with z along the axis of Vzz. These counts move charge from anions to cations, so they compare only between sites with like neighbours, and to about 0.03 electron. A positive imbalance makes Vzz more positive, but uneven p orbitals, which aren't counted, often outweigh it.", "The gradient at Pd is what is left of large parts that cancel. In our repeats of gradients over 0.3 × 10²¹ V/m² that passed our other checks, our DFT code's and VASP's sizes differed by over a quarter at 3 of 36 sites of Pd.", "The gradient at Au is less sure than the known error says. Those of linear gold(I) were 11 to 38% too small, and those of square-planar gold(III) up to 1.9 mm/s off, most of all where the measured one is near zero.", "At V and Pd, a coarser mesh of k-points may change the gradient by up to a quarter, or by 0.04 × 10²¹ V/m² where it is small.", "Where the asymmetry is near 1, Vzz's sign and axis say little."]}, "run_times": {"this_property": ["Our DFT code, r²SCAN single point with electric field gradients (8 atoms, 3,120 k-points, spin-polarised): 3.4 min on 16 vCPUs (Intel Xeon).", "Our DFT code, r²SCAN single point with electric field gradients on a coarser k-mesh as a check (8 atoms, 1,536 k-points, spin-polarised): 2.2 min on 16 vCPUs (Intel Xeon).", "Our DFT code, r²SCAN single point (8 atoms, 756 k-points, spin-polarised): 93 s on 16 vCPUs (Intel Xeon).", "Together these used 1.9 vCPU-hours."]}}